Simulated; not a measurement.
{"formula": "Fr2RbCrF6", "space_group": "Fm-3m", "property": "magnetocrystalline anisotropy and orbital moments", "method": {"name": "r²SCAN with spin–orbit coupling, by second variation with a local stand-in for r²SCAN's exchange–correlation kernel in the spins' response", "program": "dft", "known_error": "We haven't tested its orbital moments against measurements."}, "notes": ["These values belong to the calculated collinear order, which may well not be the real one, and another order would have others.", "The crystal and its order are cubic, so to second order in the coupling no direction is favoured. The fourth-order constant that is left isn't calculated.", "Orbital moments are means over a site's atoms, within atomic spheres, in second variation, and positive where parallel to the atom's spin.", "The finest k-mesh has 64 points, with 115 empty bands and a smearing of 0.05 eV.", "The remaining notes are on the crystal's structure and ground state.", "Nearly all the compounds of Fr from which the hull is built are copies of like elements' compounds, so a missing competing phase is likelier than usual.", "In our tests on five chlorides and bromides, the gap in r²SCAN with a U was up to 1.5 eV too narrow. We have tested no fluoride, whose gap may be several eV too narrow.", "r²SCAN+U can choose the wrong magnetic order, or give one to a crystal that really has none."], "caution": "The crystal's structure or ground state is in some doubt; see the notes after the results.", "structure": {"cell": {"a": 9.26}, "sites": [["Fr", "8c", 0.25, 0.25, 0.25], ["Rb", "4a", 0, 0, 0], ["Cr", "4b", 0.5, 0.5, 0.5], ["F", "24e", 0.2922, 0, 0]], "relaxed_in": "r²SCAN+U (U = 1 eV on Cr)", "starting_structure": "a guess, made by putting other elements into another crystal's structure, with its cell estimated from like compounds, by learned potentials and a fit to DFT's volumes"}, "values": {"anisotropy_constant_MJ_per_m3": null, "spin_magnetisation_T": 0.18, "orbital_moments_μB": {"spins along a": {"Cr": -0.026}}}, "ground_state": {"method": "r²SCAN+U", "program": "dft", "energy_above_hull_meV_per_atom": 0, "magnetic_order": "ferromagnetic", "kind_of_order_is_decided_in_this_method": false}, "notes_on_the_results": {"notes": ["Spin–orbit coupling is added to the collinear state by second variation. In r²SCAN the spin moments within atomic spheres are Cr 2.41 μB. This calculation leaves out the U, so its moments and gap differ from the ground state's. Without spin–orbit coupling, and on a rough k-mesh, the gap is about 3.7 eV.", "The remaining notes are on the crystal's structure and ground state.", "The magnetic order is undecided, since the lowest states are too close to rank with confidence."]}, "run_times": {"this_property": ["r²SCAN single point with force-theorem magnetic anisotropy (10 atoms, 4×4×4 k-mesh, spin-polarised): 41 s on 4 vCPUs (Intel Xeon)."]}}